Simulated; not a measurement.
{"formula": "AlAsO3", "space_group": "R-3", "property": "effective masses", "method": {"name": "r²SCAN+rVV10 without spin–orbit coupling or phonons, as the bare bands' conductivity masses, averaged over each edge's carriers at 300 K", "program": "The DFT code and BoltzTraP2 26.3.1", "known_error": "In our tests against HSE06 with spin–orbit coupling, r²SCAN's mean masses were 8% off for the electrons of 12 semiconductors and 13% off for the holes of nine, which were mostly too light."}, "notes": ["A carrier's mass is the harmonic mean over directions.", "The distance to the next band is the least at one k-point, among the states within 0.1 eV of the edge.", "Coordinates of k are in the reciprocal axes of the conventional cell.", "The remaining notes are on the crystal's structure and ground state.", "The gap in r²SCAN+rVV10 is typically 20 to 30% too narrow, by our tests."], "structure": {"cell": {"a": 4.748, "c": 18.953}, "sites": [["Al", "6c", 0, 0, 0.1668], ["As", "6c", 0, 0, 0.4013], ["O", "18f", 0.0004, 0.3375, 0.5548]], "relaxed_in": "r²SCAN+rVV10", "starting_structure": "a calculated one from the Alexandria database"}, "values": {"electron_mass_mₑ": 1.5, "electron_masses_by_direction_mₑ": {"in the ab plane": 1.2, "along c": 2.8}, "electron_density_of_states_mass_mₑ": 5.1, "effective_density_of_conduction_states_at_300_K_per_cm3": 2.9e+20, "conduction_bottom_at": "near k = (0.31, 0.26, 0.46)", "distance_to_the_next_conduction_band_eV": 0.55, "hole_mass_mₑ": 1.2, "hole_masses_by_direction_mₑ": {"in the ab plane": 0.97, "along c": 2.8}, "hole_density_of_states_mass_mₑ": 1.2, "effective_density_of_valence_states_at_300_K_per_cm3": 3.5e+19, "valence_top_at": "Γ", "distance_to_the_next_valence_band_eV": 1.11}, "ground_state": {"method": "r²SCAN+rVV10", "program": "dft", "energy_above_hull_meV_per_atom": 1, "magnetic_order": "none"}, "run_times": {"this_property": ["r²SCAN+rVV10 single point with band energies, 2 runs (10 atoms, 81 k-points): 4 s (bands at 1 k-point) and 7 s (bands at 86 k-points) on 4 vCPUs.", "r²SCAN+rVV10 single point with band energies, 4 runs (10 atoms, 81 k-points): from 6 s (bands at 265 k-points) to 8 s (bands at 320 k-points) on 16 vCPUs (AMD EPYC), summing to 30 s.", "BoltzTraP2, band interpolation and Boltzmann transport (10 atoms, 3 bands, 596 irreducible k-points): 8 s on 4 vCPUs (AMD EPYC).", "Together these used 9.3 vCPU-minutes."]}}